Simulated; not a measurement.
{"formula": "C7H5Cl3O", "space_group": "P2_1/c", "property": "relaxed structure and formation energy", "method": {"name": "r²SCAN+rVV10", "program": "dft", "known_error": "On molecular and organic crystals with hydrogen in our tests, none with a Hubbard U, it put 14 formation energies 0.1 eV per atom below their measured enthalpies, and made volumes 5% too small, on average. Its competing phases and elements may have used any of our builds. Put on one zero, their energies agreed within 0.13 meV per atom in nine of ten, but about one magnetic run in fifty ended in another state."}, "notes": ["The hull is built from a list of measured and predicted phases of these elements, in the same method. Most of those were relaxed by a learned potential and then loosely by DFT, which in a few left the potential's cell as it was.", "The formation energy leaves out zero-point energy, which matters with so much hydrogen.", "The cohesive energy is relative to free atoms, and not to free molecules.", "An organic compound can lie far above the hull and still keep, since its bonds change only over high barriers.", "The groups are judged by their atoms' distances, and leave out bonds to metals.", "A label such as C1 counts that element's sites, in the structure's order.", "The formation energy is relative to graphite, H₂ molecules, O₂ molecules and Cl₂ molecules.", "Our list of phases has no other structure of this formula, so none was compared.", "In a crystal of molecules, the gap in r²SCAN+rVV10 was typically 35 to 45% narrower than by G₀W₀ in our tests."], "values": {"formation_energy_eV_per_atom": -0.182, "energy_above_hull_meV_per_atom": 279, "cohesive_energy_eV_per_atom": 4.71, "band_gap_eV": 4.15, "gap_is_direct": true, "least_direct_gap_eV": 4.15, "density_g_per_cm3": 1.77, "volume_Å3_per_atom": 12.39, "magnetic_order": "none", "covalent_groups_of_non_metals_per_formula_unit": {"C7H5Cl3O": 1}, "dimensions_of_bonding": 0, "is_polar": false, "nearest_neighbours_Å": {"C–H": 1.08, "C–O": 1.35, "C–C": 1.39, "C–Cl": 1.72}, "neighbours": {"C1": "3 H at 1.09 Å and 1 O at 1.44 Å", "C2": "1 O at 1.35 Å and 2 C at 1.40 Å", "C3, C4 and C7": "2 C at 1.39 to 1.40 Å (122° apart) and 1 Cl at 1.72 to 1.74 Å", "C5 and C6": "1 H at 1.08 Å and 2 C at 1.39 Å (C–C–C 118°)", "H1, H2, H3, H4 and H5": "1 C at 1.08 to 1.09 Å", "O": "2 C at 1.35 and 1.44 Å (115° apart)", "Cl1, Cl2 and Cl3": "1 C at 1.72 to 1.74 Å"}, "lowest_mixture_of_other_formulas": [{"formula": "C", "share_of_atoms": 0.438}, {"formula": "(H3O)Cl", "space_group": "R3m", "share_of_atoms": 0.312, "formation_energy_eV_per_atom": -0.969, "structure_is_from": "the Materials Project"}, {"formula": "HCl", "space_group": "Cmc2_1", "share_of_atoms": 0.25, "formation_energy_eV_per_atom": -0.632, "structure_is_from": "the Materials Project"}], "energy_above_that_mixture_meV_per_atom": 279}, "structure": {"cell": {"a": 14.618, "b": 3.904, "c": 16.012, "beta": 119.75}, "sites": [["C", "4e", 0.0266, 0.193, 0.1129], ["C", "4e", 0.2099, 0.091, 0.1944], ["C", "4e", 0.2518, 0.0245, 0.2926], ["C", "4e", 0.2745, 0.2375, 0.6665], ["C", "4e", 0.3532, 0.1209, 0.3607], ["C", "4e", 0.3764, 0.1381, 0.7328], ["C", "4e", 0.4141, 0.2109, 0.8292], ["H", "4e", 0.0274, 0.2351, 0.1807], ["H", "4e", 0.0445, 0.5573, 0.4379], ["H", "4e", 0.0319, 0.0619, 0.583], ["H", "4e", 0.3835, 0.0642, 0.436], ["H", "4e", 0.4242, 0.004, 0.7091], ["O", "4e", 0.1135, 0.5235, 0.6281], ["Cl", "4e", 0.1741, 0.684, 0.83], ["Cl", "4e", 0.2262, 0.145, 0.5466], ["Cl", "4e", 0.4585, 0.5864, 0.5879]], "relaxed_in": "r²SCAN+rVV10", "before_relaxation": {"source": "a measured one from the Crystallography Open Database", "space_group": "P2_1/c", "cell": {"a": 14.754, "b": 3.985, "c": 16.145, "beta": 120.07}, "sites": [["C", "4e", 0.0284, 0.194, 0.1155], ["C", "4e", 0.2108, 0.0887, 0.1966], ["C", "4e", 0.2538, 0.0242, 0.294], ["C", "4e", 0.2732, 0.2439, 0.6675], ["C", "4e", 0.3547, 0.1209, 0.3611], ["C", "4e", 0.3749, 0.1436, 0.7331], ["C", "4e", 0.4134, 0.2142, 0.8287], ["H", "4e", 0.027, 0.2159, 0.1753], ["H", "4e", 0.038, 0.5988, 0.4341], ["H", "4e", 0.0386, 0.0844, 0.5951], ["H", "4e", 0.3826, 0.0753, 0.4273], ["H", "4e", 0.4168, 0.0295, 0.7126], ["O", "4e", 0.1135, 0.5249, 0.6306], ["Cl", "4e", 0.1786, 0.6827, 0.8329], ["Cl", "4e", 0.2242, 0.1566, 0.5478], ["Cl", "4e", 0.4589, 0.5912, 0.5892]]}}, "measured": ["Measured at 90 K: a = 14.754 Å, b = 3.985 Å, c = 16.145 Å and β = 120.07° (Telu et al., Acta Crystallographica E, 2008; COD 2217607). The relaxed volume is 3.4% smaller. In the measured cell, the relaxed fractional coordinates put every atom but H within 0.07 Å of its measured place, and every H within 0.20 Å. A measured place of H is often rough, above all where it was found with X-rays, which hardly see H and put it too near the atom that it is bonded to."], "notes_on_the_results": {"notes": ["DFT reaches this structure both by itself and after a learned potential has taken the relaxation's first steps. No distortion of lower symmetry was looked for, except any that an order of spins or orbitals brings, so the crystal may be unstable against one.", "The strongest bonds, judged by their lengths, form separate C₇H₅OCl₃ groups, and the shortest contact between those is H–O at 2.35 Å. Between atoms other than H it is C–O at 3.27 Å.", "No moments survive from a start with parallel spins.", "The band gap is direct, at a point near k = (0.42, 0, −0.55). Here k is in the reciprocal axes of the conventional cell."]}, "run_times": {"relaxation_and_ground_state": ["The learned potential PET-MAD, first guess at the structure, which DFT may not use (64 atoms): 37 s on 4 vCPUs (AMD EPYC).", "r²SCAN+rVV10 single point, 2 runs (64 atoms, 18 k-points, spin-polarised): 13 to 24 s each on 16 vCPUs.", "r²SCAN+rVV10 relaxation, 4 runs (64 atoms): from 13 s (18 k-points, 2 steps) to 30 s (18 k-points, 12 steps) on 16 vCPUs, summing to 83 s.", "r²SCAN+rVV10 single point with band energies, 3 runs (64 atoms, 18 k-points): from 13 s (bands at 30 k-points) to 56 s (bands at 43 k-points) on 16 vCPUs, summing to 1.9 min.", "Together these used 66 vCPU-minutes."]}}